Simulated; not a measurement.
{"material": "amorphous SiO₂/largely crystalline HfO₂ with an oxide layer of 75% Ba and 25% Yb", "family": "dipole layers between amorphous silica and largely crystalline hafnia", "design": {"dopant": "Yb", "codopant": "Ba", "share": 75}, "added_cations_1e14_per_cm2": {"Ba": 5.44, "Yb": 1.81}, "method": "Learned potentials made this structure. NEP89 quenched the two films, and PET-MAD relaxed them, and then, with every mass set to 25 u, melted the middle of the stack at 5000 K, held it at 3200 K for 4.5 ps, cooled it to 1400 K in 9 ps and then to 100 K, and relaxed it. r²SCAN in VASP at 420 eV (PAW, Γ point, dipole correction) then relaxed it for up to 12 steps, towards 0.12 eV/Å. Atoms tagged 0 stayed where the potentials put them, and those tagged 2 moved as one body. A threshold shift is the vacuum step of a blank, which is the same stack with a layer of HfO₂, less this stack's. The learned potential is poor for open 4f shells, so it melted Lu in place of Yb, and only the DFT relaxation tells the two apart. There Yb is trivalent, with its 4f electrons held in the core, so their levels are left out of the gap. Our DFT code has no PAW file of Eu, Gd or Yb with 4f in the core, so VASP calculated these cells. The undoped ones are our DFT code's.", "check_against_measurements": "This method missed its check: for six elements, differences between mean shifts were 0.32 V off, where 0.25 was allowed and predicting no change gives 0.44. That supports a large change's direction, and not its size. The other quantities are unchecked. No measured shift was compared for Ba. No measured shift was compared for Yb.", "limits": "There is no silicon channel, gate metal or fixed charge, and the layer was put at the interface by hand. The potentials have no explicit long-range electrostatics. PET-MAD's energies favour large dipoles more than r²SCAN's do, so it probably exaggerates differences between layers. The slab's free faces can set its gap. The melt's height is fixed by an assumed volume for each oxide, which the added thickness mostly repeats.", "note": "This is one small glass. Its step scatters from glass to glass by 0.6 to 1.2 V, depending on the layer, so only the mean of many is a prediction. A state's shares are of its weight inside VASP's PAW spheres, and another division would give other shares.", "zero_of_the_shifts": "The blank only adds HfO₂ to HfO₂, which should shift nothing, yet its vacuum step lies 0.26 ± 0.05 V from that of the stack with no layer, for an unknown cause. So the zero of these shifts is unsure by about that much, and those from the blank were mostly more negative than the measured ones.", "threshold_shift_of_all_cells_V": {"mean": -1.179, "standard_error": 0.086, "cells": 127, "mean_from_the_stack_with_no_layer": -0.911}, "r2SCAN": {"vacuum_step_hafnia_less_silica_eV": -0.562, "slab_gap_eV": 4.31, "highest_filled_state_shares": {"O": 0.95, "Si": 0.0, "Hf": 0.05, "Ba": 0.0, "Yb": 0.0}, "lowest_empty_state_shares": {"O": 0.29, "Si": 0.06, "Hf": 0.53, "Ba": 0.07, "Yb": 0.05}, "threshold_shift_V": -1.055, "largest_force_left_eV_per_angstrom": 0.157, "dopants": {"Ba": {"effective_coordination_number": 5.9, "oxygen_bond_angstrom": 2.731, "share_of_its_oxygens_on_Si": 0.44, "share_of_its_oxygens_on_Hf": 0.59}, "Yb": {"effective_coordination_number": 5.25, "oxygen_bond_angstrom": 2.168, "share_of_its_oxygens_on_Si": 0.44, "share_of_its_oxygens_on_Hf": 0.56}}, "Si_O_Si_bridges": 43, "oxygens_on_one_Si": 10, "O_O_bonds": 0}, "structure_from_the_learned_potentials": {"cell_angstrom": [10.5, 10.5, 29.0], "elements": "O O O O Si O Si O O O O O Si O O Si Si Si O Si Si O O O Si O Si O O Si O O O Si O O O O O Si Si O O Si O O O O O Si Si O O O O O O Si Si O Si O O O Si Si O O Si O O Si O O Hf Hf O O O O O O O O O Hf Hf O Hf O Hf Hf Hf Hf O O Hf O Hf O O O O O O O O Hf Hf O Hf Hf Hf O O O Hf O O O O O O Hf O Hf O O O O O O Hf Hf O O O Hf O O O O Hf Hf O O O Ba Yb Ba Ba Yb O Ba O Ba O O Ba O O", "tags": "10110000110111101011100100001110110111110001000101110100000011100101001011211212112221121211122221221211121222221122222121121111121221211112221211111111111111111", "positions_angstrom": [[2.584, 7.193, 10.329], [8.443, 6.073, 7.552], [10.392, 0.616, 11.613], [3.838, 9.389, 9.862], [9.724, 2.888, 8.033], [2.887, 0.908, 7.737], [4.263, 3.494, 6.705], [10.034, 6.24, 5.542], [1.079, 9.234, 9.619], [2.018, 9.244, 11.88], [4.219, 4.968, 6.038], [9.147, 6.471, 10.191], [3.525, 1.817, 8.975], [4.718, 5.65, 10.099], [2.354, 4.01, 12.263], [7.697, 0.242, 5.563], [1.06, 10.429, 12.587], [8.454, 5.959, 5.918], [7.701, 4.392, 9.641], [5.474, 5.605, 11.536], [8.452, 6.431, 11.713], [3.634, 6.554, 7.9], [2.22, 6.694, 5.736], [8.586, 4.821, 12.14], [1.938, 1.7, 6.651], [7.77, 4.581, 5.328], [6.352, 8.117, 5.822], [4.83, 7.526, 5.678], [6.815, 6.6, 11.469], [5.215, 10.219, 10.265], [5.468, 10.171, 11.83], [3.028, 2.708, 5.949], [8.927, 8.886, 8.811], [8.831, 5.416, 8.984], [8.655, 2.882, 6.845], [9.438, 1.81, 9.251], [8.997, 7.245, 12.94], [6.139, 4.047, 11.67], [2.489, 2.195, 10.166], [7.69, 3.856, 11.179], [7.491, 9.409, 8.206], [9.236, 10.458, 5.119], [0.541, 7.594, 7.636], [2.436, 8.804, 10.376], [6.641, 9.567, 5.09], [3.904, 3.24, 8.297], [10.012, 4.357, 8.668], [6.555, 9.751, 9.477], [6.643, 8.289, 7.405], [3.288, 6.007, 9.427], [9.794, 1.923, 10.835], [6.91, 1.321, 15.556], [7.672, 0.173, 7.197], [0.628, 9.706, 13.951], [0.144, 10.117, 7.404], [0.609, 8.67, 5.235], [5.844, 3.1, 6.534], [0.024, 8.908, 8.484], [0.727, 7.261, 6.036], [7.322, 1.73, 5.01], [1.881, 3.586, 10.792], [2.149, 1.039, 13.054], [2.22, 4.795, 9.718], [1.306, 0.767, 5.479], [0.179, 10.134, 5.774], [6.116, 10.453, 16.056], [0.671, 2.4, 7.452], [0.292, 3.186, 11.021], [3.73, 6.478, 6.302], [7.495, 7.1, 5.276], [4.854, 1.2, 9.653], [7.357, 3.101, 5.917], [7.641, 4.87, 19.728], [0.755, 3.472, 18.243], [7.397, 7.212, 23.561], [9.386, 3.804, 19.366], [1.17, 6.717, 16.137], [8.545, 1.963, 23.989], [0.896, 4.252, 15.216], [8.871, 3.714, 22.176], [2.169, 9.409, 16.798], [10.124, 9.137, 20.318], [3.295, 5.459, 23.987], [0.897, 3.71, 21.984], [0.858, 8.962, 23.942], [8.906, 0.569, 19.354], [7.45, 2.56, 17.1], [8.546, 8.961, 23.99], [6.03, 3.761, 19.847], [6.146, 3.715, 21.977], [1.55, 10.278, 20.065], [1.858, 1.796, 17.736], [0.393, 7.216, 19.587], [7.397, 3.712, 23.563], [3.301, 8.966, 23.986], [6.105, 8.964, 23.931], [4.737, 8.965, 22.456], [7.252, 9.997, 19.585], [9.989, 8.963, 22.467], [3.3, 1.963, 23.985], [6.726, 4.025, 15.577], [3.616, 3.712, 22.168], [8.864, 3.919, 17.39], [9.638, 7.442, 18.171], [3.102, 3.342, 17.236], [3.621, 7.213, 22.176], [2.068, 6.256, 18.643], [4.736, 1.964, 22.456], [7.4, 0.211, 23.563], [0.856, 1.964, 23.944], [9.988, 1.964, 22.468], [2.15, 3.711, 23.566], [5.374, 0.178, 19.54], [3.39, 8.127, 14.717], [8.869, 7.216, 22.171], [6.1, 5.463, 23.933], [2.15, 7.212, 23.567], [6.147, 7.211, 21.975], [0.899, 7.215, 21.982], [7.654, 2.347, 19.279], [3.62, 0.215, 22.169], [4.794, 5.461, 20.233], [4.488, 7.505, 17.951], [2.155, 0.212, 23.568], [8.689, 0.92, 17.45], [3.724, 7.132, 19.658], [5.078, 1.987, 20.35], [9.941, 2.036, 20.352], [5.702, 3.405, 17.876], [0.852, 5.467, 23.935], [3.553, 5.584, 16.108], [8.543, 5.465, 23.986], [4.734, 5.462, 22.458], [1.697, 4.865, 16.959], [6.104, 1.965, 23.93], [2.129, 8.438, 19.85], [10.148, 5.486, 20.284], [4.766, 4.024, 16.133], [4.718, 8.9, 20.301], [8.873, 0.212, 22.177], [0.899, 0.212, 21.987], [6.148, 0.212, 21.977], [2.927, 7.623, 16.559], [9.984, 5.466, 22.462], [5.559, 0.316, 17.567], [4.858, 10.436, 14.994], [4.596, 6.082, 12.755], [8.975, 5.337, 15.178], [2.095, 2.882, 14.12], [5.833, 1.812, 13.242], [2.012, 6.565, 13.251], [2.717, 10.228, 14.94], [2.998, 0.788, 19.133], [5.847, 8.259, 13.624], [7.022, 9.133, 15.877], [7.267, 7.392, 19.424], [4.091, 2.996, 14.626], [0.449, 0.409, 18.553], [9.848, 9.35, 16.22], [8.292, 2.36, 11.461], [1.716, 1.442, 15.824]]}, "structure_after_r2SCAN": {"cell_angstrom": [10.5, 10.5, 29.0], "elements": "O O O O Si O Si O O O O O Si O O Si Si Si O Si Si O O O Si O Si O O Si O O O Si O O O O O Si Si O O Si O O O O O Si Si O O O O O O Si Si O Si O O O Si Si O O Si O O Si O O Hf Hf O O O O O O O O O Hf Hf O Hf O Hf Hf Hf Hf O O Hf O Hf O O O O O O O O Hf Hf O Hf Hf Hf O O O Hf O O O O O O Hf O Hf O O O O O O Hf Hf O O O Hf O O O O Hf Hf O O O Ba Yb Ba Ba Yb O Ba O Ba O O Ba O O", "tags": "10110000110111101011100100001110110111110001000101110100000011100101001011211212112221121211122221221211121222221122222121121111121221211112221211111111111111111", "positions_angstrom": [[2.566, 7.22, 10.331], [8.443, 6.073, 7.552], [10.381, 0.679, 11.563], [3.853, 9.364, 9.761], [9.724, 2.888, 8.033], [2.887, 0.908, 7.737], [4.263, 3.494, 6.705], [10.034, 6.24, 5.542], [1.077, 9.24, 9.607], [2.082, 9.381, 11.815], [4.219, 4.968, 6.038], [9.181, 6.526, 10.153], [3.506, 1.828, 8.979], [4.685, 5.68, 10.114], [2.347, 4.154, 12.167], [7.697, 0.242, 5.563], [1.103, 10.553, 12.505], [8.454, 5.959, 5.918], [7.708, 4.448, 9.651], [5.476, 5.714, 11.532], [8.442, 6.561, 11.654], [3.634, 6.554, 7.9], [2.22, 6.694, 5.736], [8.583, 4.961, 12.134], [1.938, 1.7, 6.651], [7.77, 4.581, 5.328], [6.352, 8.117, 5.822], [4.83, 7.526, 5.678], [6.811, 6.702, 11.38], [5.197, 10.208, 10.232], [5.416, 10.155, 11.799], [3.028, 2.708, 5.949], [8.926, 8.892, 8.802], [8.848, 5.438, 8.983], [8.655, 2.882, 6.845], [9.397, 1.834, 9.249], [8.968, 7.43, 12.85], [6.143, 4.163, 11.68], [2.455, 2.243, 10.139], [7.694, 3.96, 11.206], [7.491, 9.409, 8.206], [9.236, 10.458, 5.119], [0.541, 7.594, 7.636], [2.452, 8.835, 10.342], [6.641, 9.567, 5.09], [3.904, 3.24, 8.297], [10.012, 4.357, 8.668], [6.557, 9.781, 9.462], [6.643, 8.289, 7.405], [3.269, 6.036, 9.423], [9.767, 1.992, 10.825], [6.892, 1.631, 15.375], [7.672, 0.173, 7.197], [0.676, 9.844, 13.87], [0.144, 10.117, 7.404], [0.609, 8.67, 5.235], [5.844, 3.1, 6.534], [0.024, 8.908, 8.484], [0.727, 7.261, 6.036], [7.322, 1.73, 5.01], [1.854, 3.657, 10.733], [2.158, 1.208, 12.948], [2.184, 4.828, 9.617], [1.306, 0.767, 5.479], [0.179, 10.134, 5.774], [6.154, 10.762, 15.95], [0.671, 2.4, 7.452], [0.272, 3.252, 10.99], [3.73, 6.478, 6.302], [7.495, 7.1, 5.276], [4.821, 1.207, 9.673], [7.357, 3.101, 5.917], [7.607, 5.243, 19.496], [0.73, 3.828, 18.074], [7.363, 7.587, 23.316], [9.342, 4.175, 19.172], [1.151, 6.972, 15.944], [8.511, 2.337, 23.744], [0.888, 4.518, 15.061], [8.837, 4.088, 21.931], [2.142, 9.641, 16.694], [10.118, 9.49, 20.093], [3.261, 5.833, 23.741], [0.864, 4.084, 21.738], [0.824, 9.336, 23.696], [8.903, 0.941, 19.146], [7.415, 2.906, 16.904], [8.512, 9.335, 23.744], [6.0, 4.13, 19.624], [6.112, 4.089, 21.731], [1.551, 10.609, 19.862], [1.809, 2.145, 17.587], [0.391, 7.57, 19.382], [7.364, 4.087, 23.317], [3.267, 9.34, 23.74], [6.071, 9.338, 23.685], [4.703, 9.339, 22.21], [7.278, 10.347, 19.401], [9.955, 9.337, 22.222], [3.266, 2.337, 23.74], [6.707, 4.356, 15.404], [3.583, 4.087, 21.923], [8.831, 4.262, 17.208], [9.646, 7.772, 17.961], [3.063, 3.63, 17.002], [3.587, 7.588, 21.931], [2.08, 6.624, 18.427], [4.702, 2.339, 22.21], [7.366, 0.586, 23.317], [0.822, 2.338, 23.698], [9.954, 2.338, 22.223], [2.116, 4.086, 23.321], [5.423, 0.548, 19.404], [3.397, 8.381, 14.627], [8.836, 7.59, 21.926], [6.066, 5.838, 23.688], [2.116, 7.587, 23.321], [6.113, 7.586, 21.729], [0.865, 7.59, 21.737], [7.623, 2.71, 19.068], [3.586, 0.59, 21.924], [4.765, 5.814, 20.018], [4.498, 7.816, 17.779], [2.121, 0.587, 23.322], [8.679, 1.293, 17.255], [3.715, 7.494, 19.481], [5.047, 2.368, 20.132], [9.898, 2.417, 20.137], [5.661, 3.76, 17.668], [0.819, 5.841, 23.689], [3.539, 5.873, 15.919], [8.509, 5.84, 23.74], [4.7, 5.837, 22.212], [1.69, 5.159, 16.787], [6.07, 2.34, 23.684], [2.12, 8.777, 19.671], [10.127, 5.852, 20.059], [4.739, 4.308, 15.916], [4.704, 9.275, 20.075], [8.839, 0.587, 21.931], [0.865, 0.586, 21.741], [6.114, 0.586, 21.731], [2.9, 7.871, 16.453], [9.95, 5.84, 22.216], [5.603, 0.7, 17.439], [4.88, 10.646, 14.915], [4.634, 6.217, 12.766], [9.006, 5.707, 15.072], [2.05, 3.068, 14.036], [5.693, 1.901, 13.072], [2.046, 6.72, 13.252], [2.74, 10.449, 14.851], [2.954, 1.156, 18.947], [5.874, 8.397, 13.653], [7.075, 9.442, 15.836], [7.232, 7.762, 19.115], [4.059, 3.204, 14.468], [0.428, 0.762, 18.379], [9.869, 9.702, 16.097], [8.292, 2.462, 11.482], [1.656, 1.662, 15.704]]}, "run_times": ["melt and quench of 2 cells with the learned potential PET-MAD, 64 runs (161 atoms): 2,278 to 5,481 s each on 4 vCPUs (AMD EPYC, Intel Xeon).", "r²SCAN relaxation in VASP, 127 runs (161 atoms): 1,347 to 9,140 s each on 16 vCPUs (AMD EPYC, Intel Xeon).", "HSE06 single point in VASP, 4 runs (161 atoms): 1,898 to 2,344 s each on 16 vCPUs (AMD EPYC)."]}